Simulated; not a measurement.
{"material": "amorphous Fe₄₉Co₂₇B₁₄Al₁₀", "nominal_atomic_percent": {"Al": 10.0, "B": 14.0, "Co": 27.0, "Fe": 49.0}, "how_its_cells_were_made": "The learned potential PET-OMat-S 1.0 cooled 4 melts of about 100 atoms (starting temperature 2700 to 3000 K) at 73 to 82 K/ps, with its pressure corrected to DFT's, to 45% of their starting temperature, and then to 300 K in a few ps. VASP, in r²SCAN at one k-point, with collinear spin from a ferromagnetic start, then relaxed each glass's atoms and volume at 0 K. So fast a quench leaves more disorder than a real glass has, and the composition may really crystallise or unmix.", "cell": "Number 3 of 4. One cell's values scatter about the glass's.", "atoms_in_the_cell": {"Al": 10, "B": 14, "Co": 26, "Fe": 48}, "structure": {"method": "A learned potential's quench, relaxed in r²SCAN by VASP.", "cubic_cell_side_angstrom": 10.233, "positions_angstrom": {"Al": [[8.65, 9.03, 7.88], [3.5, 8.5, 8.35], [0.63, 9.1, 1.24], [2.39, 1.19, 5.5], [8.28, 4.79, 6.41], [9.68, 4.8, 2.31], [9.24, 6.19, 4.54], [5.13, 9.24, 2.35], [8.67, 2.14, 6.84], [1.77, 5.33, 4.64]], "B": [[6.44, 9.42, 6.98], [9.19, 8.32, 4.51], [4.89, 4.29, 7.8], [2.83, 4.14, 1.63], [0.15, 9.5, 5.1], [9.25, 2.92, 0.99], [0.41, 6.48, 8.07], [3.11, 7.31, 5.04], [7.71, 6.01, 2.9], [8.23, 8.87, 1.75], [3.71, 1.57, 9.37], [3.78, 3.14, 2.84], [2.29, 0.53, 1.82], [3.92, 7.17, 1.94]], "Co": [[6.37, 1.23, 6.88], [9.41, 9.81, 3.19], [3.27, 3.41, 4.94], [7.48, 7.73, 6.16], [2.97, 2.22, 1.01], [7.38, 1.92, 4.7], [7.4, 3.71, 8.33], [5.39, 4.11, 3.89], [2.48, 0.45, 7.92], [4.99, 3.72, 1.27], [1.95, 5.78, 9.2], [5.09, 1.03, 0.76], [5.25, 10.15, 8.83], [4.76, 7.41, 3.92], [3.74, 5.66, 0.65], [4.96, 7.78, 0.21], [7.82, 4.14, 4.07], [6.54, 5.99, 4.81], [8.92, 8.54, 10.11], [4.39, 10.13, 6.59], [3.7, 1.08, 3.14], [0.63, 1.57, 1.19], [0.3, 5.4, 6.4], [2.02, 8.97, 6.16], [2.64, 4.4, 7.24], [4.9, 1.74, 5.06]], "Fe": [[8.27, 9.98, 5.58], [0.94, 8.34, 8.61], [0.21, 0.21, 9.35], [6.71, 9.46, 0.44], [7.23, 0.26, 2.73], [2.76, 10.11, 10.22], [10.19, 6.48, 0.06], [0.97, 2.83, 6.74], [3.88, 2.35, 7.27], [2.26, 6.76, 6.89], [2.5, 7.62, 0.26], [0.03, 4.41, 8.4], [2.74, 8.72, 2.4], [4.21, 6.17, 8.46], [8.81, 0.55, 0.91], [6.05, 5.13, 9.8], [10.04, 1.39, 4.83], [7.62, 6.82, 0.83], [6.05, 3.56, 6.17], [3.63, 5.36, 3.14], [7.58, 0.77, 8.85], [1.37, 0.13, 3.55], [4.23, 5.51, 5.77], [1.15, 7.84, 4.05], [7.32, 8.0, 3.51], [5.88, 2.11, 2.83], [5.73, 6.15, 2.1], [3.57, 3.83, 9.44], [0.26, 0.3, 6.98], [5.56, 2.48, 8.96], [9.46, 7.35, 2.41], [4.93, 7.82, 6.33], [8.6, 4.58, 10.17], [10.02, 3.71, 4.73], [1.66, 2.31, 9.05], [1.57, 6.16, 1.97], [1.04, 3.99, 0.47], [9.46, 2.33, 9.29], [1.6, 2.89, 3.18], [3.59, 9.39, 4.51], [7.22, 4.22, 1.85], [6.45, 7.9, 8.67], [8.9, 2.25, 2.88], [10.06, 7.78, 6.39], [6.02, 9.77, 4.76], [6.29, 5.85, 7.3], [7.2, 2.31, 0.51], [8.54, 6.45, 8.39]]}}, "density": {"method": "The volume that VASP's r²SCAN gave after the learned potential's quench.", "known_error": "Against 31 measured amorphous metals it was 3% high on average, and its root-mean-square error in a change was 9%.", "g_per_cm3": 7.18}}